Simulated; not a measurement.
{"formula": "Tl3SmY2Se6", "space_group": "C2/m", "property": "band gap", "method": {"name": "HSE06, without phonons or spin–orbit coupling, but for the values that name the coupling", "program": "our DFT code", "known_error": "In our tests on six semiconductors with 4f electrons in the core, HSE06's gap was narrower than the measured one, mostly an edge of absorption, by 0.35 eV on average and by up to 0.6."}, "notes": ["Real 4f levels can lie within the gap, and absorb light below it.", "Coordinates of k are in the reciprocal axes of the conventional cell.", "The remaining notes are on the crystal's structure and ground state.", "Sm is calculated as trivalent, with its 4f electrons held in the core, so their moment and levels are left out. Its PAW file is pslibrary's, regenerated with an added f projector that was set by agreement with VASP.", "Sm's empty 4f level may really lie below the conduction band, and narrow the gap.", "The ground state's values with spin–orbit coupling are our DFT code's without it, plus the changes that VASP finds in r²SCAN, since our DFT code can't add it with our PAW files that hold 4f electrons in the core."], "values": {"band_gap_eV": 1.74, "gap_type": "indirect", "valence_top_at": "zone-boundary point k = (0, 0, 0.5)", "conduction_bottom_at": "zone-boundary point k = (0.5, 0.5, −0.5)", "least_direct_gap_eV": 2.25, "least_direct_gap_at": "zone-boundary point k = (0, 0, 0.5)", "band_gap_with_spin_orbit_eV": 1.71, "least_direct_gap_with_spin_orbit_eV": 2.05}, "structure": {"cell": {"a": 7.218, "b": 12.5, "c": 8.054, "beta": 107.38}, "sites": [["Tl", "2a", 0, 0, 0], ["Tl", "4g", 0, 0.3346, 0], ["Sm", "2d", 0, 0.5, 0.5], ["Y", "4h", 0, 0.1668, 0.5], ["Se", "4i", 0.2307, 0, 0.7068], ["Se", "8j", 0.2384, 0.331, 0.7082]], "relaxed_in": "r²SCAN+rVV10", "starting_structure": "a calculated one from the Alexandria database"}, "ground_state": {"method": "r²SCAN+rVV10", "program": "our DFT code", "energy_above_hull_meV_per_atom": 1, "band_gap_eV": 1.42, "band_gap_with_spin_orbit_eV": 1.39, "magnetic_order_without_4f_moments": "none"}, "notes_on_the_results": {"notes": ["The gap with spin–orbit coupling is HSE06's, less the 0.03 eV that the coupling takes from the gap in VASP's r²SCAN on this structure. That is only an estimate. The least direct gap with it is estimated in the same way. The coupling can't be added in our DFT code, since our PAW files with 4f electrons in the core are only scalar-relativistic."]}, "run_times": {"this_property": ["Our DFT code, HSE06 single point with band energies (12 atoms, 45 k-points, bands at 6 k-points): 3.7 min on 16 vCPUs (Intel Xeon)."]}}